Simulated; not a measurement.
{"formula": "Sc3AsTe", "space_group": "P2_1/m", "property": "surface energy and work function", "of": {"face": "(0 0 1)", "termination": "Sc, with Te at 0.59 Å beneath it as cut"}, "method": {"name": "r²SCAN on a slab", "program": "dft", "known_error": "In our r²SCAN tests on four faces of Fe and Ni, work functions were 0.25 to 1.0 eV too low, and Fe's mean surface energy matched measurement; other magnets' are untested."}, "notes": ["The slab was started in the crystal's magnetic order, and no other was tried at the face.", "The surface stress is rough: in our test on one face of a metal, it went from 0.8 to 1.9 N/m with the mesh and the thickness.", "The cut breaks 15.5 Sc–Te (3.01 Å) and 7.8 Sc–Sc (3.38 Å) bonds per nm², for the two new faces together.", "The slab is bare and stoichiometric. A learned potential (PET-OMat) chose its cut and starting positions, from which r²SCAN relaxed it. A reconstruction may have been missed, and no other thickness was tried.", "The values leave out spin–orbit coupling."], "caution": "Some of these results are doubtful; see the notes after them.", "values": {"surface_energy_J_per_m2": 0.85, "work_function_eV": 2.83, "tensile_surface_stress_averaged_over_directions_N_per_m": 0.5, "outer_atoms_move_out_from_slab_middle_A": {"Sc": -0.25}}, "structure": {"cell": {"a": 6.461, "b": 3.988, "c": 8.858, "beta": 95.59}, "sites": [["Sc", "2e", 0.0176, 0.25, 0.1686], ["Sc", "2e", 0.5234, 0.25, 0.1706], ["Sc", "2e", 0.6881, 0.25, 0.5846], ["As", "2e", 0.7394, 0.25, 0.9176], ["Te", "2e", 0.2081, 0.25, 0.6515]], "relaxed_in": "r²SCAN", "starting_structure": "a calculated one from the Alexandria database", "slab": {"atoms": 40, "thickness_A": 17.6, "surface_cell": {"a": 3.99, "b": 12.92, "gamma": 90.0}}}, "ground_state": {"method": "r²SCAN", "program": "dft", "energy_above_hull_meV_per_atom": 66, "magnetic_order": "antiferromagnetic", "kind_of_order_is_decided_in_this_method": false}, "notes_on_the_results": {"notes": ["The final run, on a finer mesh than the relaxation's, leaves forces of up to 0.10 eV/Å, so the moves are rough.", "The remaining notes are on the crystal's structure and ground state.", "The magnetic order is undecided, since the lowest states are too close to rank with confidence. DFT often gives a metal weak moments that the real one lacks, so this one's may not be real."]}, "run_times": {"this_property": ["The learned potential PET-OMat, first guess at the structure, which DFT may not use (20 atoms): 8 s on 4 vCPUs (Intel Xeon).", "The learned potential PET-OMat, screening and relaxations of candidate slabs, 4 runs: from 69 s (at most 96 atoms, 1 face) to 3.8 min (at most 96 atoms, 12 faces) on 16 vCPUs (AMD EPYC), summing to 9.7 min.", "r²SCAN relaxation in a fixed cell, 3 runs (spin-polarised, cell with vacuum, 5 steps): from 65 s (40 atoms, 20 k-points) to 1.9 min (40 atoms, 30 k-points) on 16 vCPUs, summing to 4.1 min.", "r²SCAN single point, 2 runs (spin-polarised, cell with vacuum): 5 s (20 atoms, 98 k-points) and 8 s (40 atoms, 42 k-points) on one H100 GPU.", "r²SCAN single point, 4 runs (spin-polarised): from 54 s (20 atoms, 588 k-points) to 3.0 min (40 atoms, 70 k-points, cell with vacuum) on 16 vCPUs, summing to 6.8 min.", "Together these used 5.5 vCPU-hours and 12 s of an H100.", "These runs were for 3 cuts of its faces together."]}}